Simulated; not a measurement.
{"formula": "BaCuPaS4", "space_group": "P2_1/m", "property": "effective masses", "method": {"name": "r²SCAN without spin–orbit coupling or phonons, as the bare bands' conductivity masses, averaged over each edge's carriers at 300 K", "program": "The DFT code and BoltzTraP2 26.3.1"}, "notes": ["A carrier's mass is the harmonic mean over directions.", "The distance to the next band is the least at one k-point, among the states within 0.1 eV of the edge.", "In reality an actinide's 5f bands are much changed by spin–orbit coupling and by correlation, which are left out, so the figures for any edge that is made of them are only a rough guide.", "Coordinates of k are in the reciprocal axes of the conventional cell.", "The remaining notes are on the crystal's structure and ground state.", "Few compounds of Pa have been made, so a missing competing phase is likelier than usual.", "r²SCAN puts Cu's and Ag's filled d levels too high, so such a compound's gap is typically 0.6 to 1.1 eV too narrow, and can close.", "With spin–orbit coupling a gap in r²SCAN is usually too narrow, so it needn't be nearer the real one than the gap without."], "caution": "Some of these results are doubtful; see the notes after them.", "structure": {"cell": {"a": 6.252, "b": 6.472, "c": 8.526, "beta": 109.34}, "sites": [["Ba", "2e", 0.2457, 0.25, 0.0565], ["Cu", "2e", 0.7782, 0.25, 0.6736], ["Pa", "2e", 0.2347, 0.25, 0.5582], ["S", "2e", 0.5411, 0.25, 0.4122], ["S", "2e", 0.5802, 0.25, 0.8516], ["S", "4f", 0.0296, 0.5142, 0.709]], "relaxed_in": "r²SCAN", "starting_structure": "a calculated one from the Alexandria database"}, "values": {"electron_mass_mₑ": 15, "electron_masses_by_direction_mₑ": {"at 3° from a": 8.7, "along b": 21, "at 3° from the normal to the ab plane": 30}, "electron_density_of_states_mass_mₑ": 16, "effective_density_of_conduction_states_at_300_K_per_cm3": 1.7e+21, "conduction_bottom_at": "near k = (0, 0.33, 0)", "distance_to_the_next_conduction_band_eV": 0.0, "hole_mass_mₑ": 0.74, "hole_masses_by_direction_mₑ": {"along b": 0.31, "at 6° from a": 1.4, "at 6° from the normal to the ab plane": 13}, "hole_density_of_states_mass_mₑ": 2.2, "effective_density_of_valence_states_at_300_K_per_cm3": 7.9e+19, "valence_top_at": "near k = (0.32, 0, −0.48)", "distance_to_the_next_valence_band_eV": 0.07}, "ground_state": {"method": "r²SCAN", "program": "dft", "energy_above_hull_meV_per_atom": 0, "magnetic_order": "none"}, "notes_on_the_results": {"notes": ["HSE06 puts the conduction bottom at Γ, so the electrons' masses may differ from these.", "With spin–orbit coupling the conduction bottom is at Γ, so the electrons' masses may differ from these."], "on_the_method": {"known_error": "We have no test on bands as narrow as its electrons', whose masses depend strongly on the functional, and whose real carriers often hop as small polarons."}}, "run_times": {"this_property": ["r²SCAN single point with band energies, 6 runs (14 atoms, 72 k-points): from 8 s (bands at 55 k-points) to 40 s (bands at 281 k-points) on 16 vCPUs, summing to 2.8 min.", "r²SCAN single point with band energies (14 atoms, 72 k-points, bands at 2 k-points): 25 s on 4 vCPUs (Intel Xeon).", "BoltzTraP2, band interpolation and Boltzmann transport (14 atoms, 11 bands, 810 irreducible k-points): 29 s on 4 vCPUs (Intel Xeon).", "Together these used 48 vCPU-minutes."]}}